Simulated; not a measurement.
{"formula": "Ca3GeN", "space_group": "Pm-3m", "property": "surface energy and work function", "of": {"face": "(1 0 0)", "terminations": ["CaGe, with Ca2N at 2.40 Å beneath it as cut", "Ca2N, with CaGe at 2.40 Å beneath it as cut"]}, "method": {"name": "r²SCAN on a slab", "program": "dft", "known_error": "In our r²SCAN tests on four faces of Fe and Ni, work functions were 0.25 to 1.0 eV too low, and Fe's mean surface energy matched measurement; other magnets' are untested."}, "notes": ["Those differ slightly, which adds to the error of any difference between the runs, and can by itself fail a check.", "The slab was started in the crystal's magnetic order, and no other was tried at the face.", "The surface stress is rough: in our test on one face of a metal, it went from 0.8 to 1.9 N/m with the mesh and the thickness.", "The cut breaks 17.4 Ca–Ge (3.39 Å) and 4.4 Ca–N (2.40 Å) bonds per nm², for the two new faces together.", "The slab's two sides differ, so its energy and stress are their means, and any pair of numbers is in the order of the terminations.", "The slab is bare and stoichiometric. A learned potential (PET-OMat) chose its cut and starting positions, from which r²SCAN relaxed it, with its middle held. A reconstruction may have been missed, and no other thickness was tried."], "caution": "The crystal's structure or ground state is in some doubt; see the notes after the results.", "values": {"mean_surface_energy_J_per_m2": 0.77, "work_function_eV": [3.38, 2.94], "mean_tensile_surface_stress_averaged_over_directions_N_per_m": 0.6, "outer_atoms_move_out_from_slab_middle_A": [{"Ca": -0.03, "Ge": -0.27}, {"Ca": -0.1, "N": -0.05}]}, "structure": {"cell": {"a": 4.792}, "sites": [["Ca", "3c", 0, 0.5, 0.5], ["Ge", "1a", 0, 0, 0], ["N", "1b", 0.5, 0.5, 0.5]], "relaxed_in": "r²SCAN", "starting_structure": "a measured one from the Crystallography Open Database", "slab": {"atoms": 15, "thickness_A": 14.4, "surface_cell": {"a": 4.79, "b": 4.79, "gamma": 90.0}}}, "ground_state": {"method": "r²SCAN", "program": "dft", "energy_above_hull_meV_per_atom": 0, "magnetic_order": "ferromagnetic", "kind_of_order_is_decided_in_this_method": false}, "notes_on_the_results": {"notes": ["The remaining notes are on the crystal's structure and ground state.", "The magnetic order is undecided, since the lowest states are too close to rank with confidence. DFT often gives a metal weak moments that the real one lacks, so this one's may not be real."]}, "run_times": {"this_property": ["The learned potential PET-OMat, first guess at the structure, which DFT may not use (5 atoms): 8 s on 4 vCPUs (Intel Xeon).", "The learned potential PET-OMat, screening and relaxations of candidate slabs, 4 runs (at most 96 atoms): from 35 s (1 face) to 3.0 min (7 faces) on 16 vCPUs (AMD EPYC), summing to 5.3 min.", "r²SCAN relaxation in a fixed cell, 5 runs (spin-polarised, cell with vacuum): from 35 s (15 atoms, 64 k-points, 5 steps) to 7.3 min (50 atoms, 16 k-points, 8 steps) on 16 vCPUs (AMD EPYC), summing to 15 min.", "r²SCAN single point, 5 runs (spin-polarised): from 28 s (15 atoms, 144 k-points, cell with vacuum) to 6.5 min (50 atoms, 36 k-points, cell with vacuum) on 16 vCPUs (AMD EPYC), summing to 15 min.", "r²SCAN single point, 6 runs (5 atoms, spin-polarised): from 38 s (2,016 k-points) to 2.1 min (2,232 k-points) on 4 vCPUs (AMD EPYC), summing to 8.7 min.", "r²SCAN single point (20 atoms, 96 k-points, spin-polarised, cell with vacuum): 4.5 min on 16 vCPUs (AMD EPYC).", "Together these used 11 vCPU-hours.", "These runs were for 4 cuts of its faces together."]}}